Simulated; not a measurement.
{"formula": "MgPd2As", "space_group": "Cmcm", "property": "optical response and colour of a metal", "method": {"name": "r²SCAN", "program": "dft", "known_error": "In our tests on 21 metals, its reflectance near 633 nm missed the measured one by 4 percentage points in the median, but by 19 to 28 in copper, TiN and AuAl₂, and in an earlier test by 38 in VN."}, "notes": ["The spectrum is that of independent particles, without local fields or spin–orbit coupling. The free electrons' damping isn't calculated, but taken as 0.1 eV. The transitions between bands are smeared by 0.1 eV, and their lifetimes, which would smooth peaks and dips, are left out.", "A reflectance is a flat surface's at normal incidence, and the colour is that of its mirror reflection in daylight. They and ε are means over polarisations. The film is free-standing and has that mean ε, and the sunlight is AM1.5G. The sphere is far smaller than the wavelength, and a value for a range is a mean over photon energy.", "The lowest plasmon is taken as the first energy at which ε₁ rises through zero with an ε₂ under 2, or under 5 if that zero is sharp. The strongest peak of energy loss can lie far higher. Over 8 eV ε₁ often grazes zero, so the plasmon can be many eV wide, and another zero could have counted. Its energy hasn't been tested against measurement."], "structure": {"cell": {"a": 3.415, "b": 10.668, "c": 7.199}, "sites": [["Mg", "4c", 0, 0.0281, 0.25], ["Pd", "8f", 0, 0.3675, 0.0516], ["As", "4c", 0, 0.7519, 0.25]], "relaxed_in": "r²SCAN", "starting_structure": "a calculated one from the Alexandria database"}, "values": {"unscreened_plasma_energy_of_free_electrons_eV": 4.54, "least_unscreened_plasma_energy_over_polarisations_eV": 3.78, "polarisation_of_plasmon_and_onset": "along a", "lowest_plasmon_eV": 16.07, "interband_onset_eV": null, "reflectance_percent": {"450 nm": 44, "550 nm": 49, "633 nm": 55, "650 nm": 56}, "permittivity_at_633_nm": {"ε1": -3.1, "ε2": 13}, "interband_ε2": {"0.5 eV": 69, "0.75 eV": 35, "1 eV": 25, "1.25 eV": 22, "1.5 eV": 19, "2 eV": 12, "3 eV": 11, "5 eV": 6.7}, "plasmonic_quality_−ε1/ε2_at_633_nm": 0.24, "colour_CIELAB": {"L*": 76, "a*": 3, "b*": 6, "C*": 7}, "sunlight_absorbed_by_an_opaque_piece_percent": 41, "daylight_through_a_10_nm_film_percent": 35, "width_of_hyperbolic_range_eV": 0.0, "absorption_of_a_small_sphere_in_water_um2_per_um3": {"400 to 700 nm": 21, "700 to 1350 nm": 6.2}, "mean_interband_ε2_from_800_to_2500_nm": 31}, "ground_state": {"method": "r²SCAN", "program": "dft", "energy_above_hull_meV_per_atom": 51, "magnetic_order": "none"}, "notes_on_the_results": {"notes": ["The free electrons' plasma energy is 4.54 eV (5.4 along a, 3.8 along b and 4.3 along c). The plasmon is given for light polarised along a, where the crystal conducts best. That polarisation's ε₁ first rises through zero at 4.21 eV, but with an ε₂ of 5.9 that is too damped to count as a plasmon. The lowest zero that is sharp, or has little loss, is the plasmon at 16.07 eV.", "For light polarised along a, the ε₂ of the transitions between bands is already over 1 at 0.3 eV, the lowest energy that is looked at, so no onset is given. A clear window, in which it stays under 1 just above the plasmon, is looked for only where the plasmon lies under 5 eV.", "At 633 nm, by axis, ε is −8.6 + 12i along a, −4.9 + 11i along b and 4.3 + 16i along c. Depending on the polarisation, it reflects 63% along a, 55% along b and 46% along c, a contrast of 17 points.", "The absorption of a small sphere of it in water has no strong, clear peak between 0.5 and 5 eV, but rises to 67 μm² per μm³ by 5 eV. The sphere's plasmon needs ε₁ near −3.5 and a small ε₂.", "From 1.63 eV to 5.28 eV, ε₁ is negative for one polarisation and positive for another, and that is the widest of several such stretches. But to count as hyperbolic it has to be larger in size than ε₂ in both, and no such range is 0.05 eV wide. Within that stretch it comes nearest at 2.57 eV, where ε is −3.1 + 9.4i along a, 2.5 + 7.7i along b and −0.71 + 18i along c.", "The remaining notes are on the crystal's structure and ground state.", "Another structure of this formula, one from Alexandria in space group Pnma, lies 35 meV per atom below the crystal."]}, "run_times": {"this_property": ["r²SCAN single point with independent-particle optics (8 atoms, 432 k-points, 216-point k-mesh for the optics, 122 bands, k·p interpolation between the k-points): 54 s on 4 vCPUs (AMD EPYC)."]}}